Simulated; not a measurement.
{"property": "how strain changes a hop's barrier", "host": "rock-salt TiC", "formula": "TiC", "defect": "an interstitial O", "symbol": "O_i", "method": "Plane-wave PAW DFT, in a supercell of 128 sites with 4×4×4 k-points, Methfessel–Paxton smearing of 0.2 eV and the defect's own symmetry, at 0 K and without vibrations, dispersion or spin–orbit coupling. The starts are the lowest form and the highest saddle of the lowest path for long-range travel that a search with elastic bands had found in r²SCAN, without strain and with an older build. PBEsol relaxed the atoms to 0.005 eV/Å without strain, and to 0.01 at each strain of the series. The saddle, to twice those forces, came from a minimum-mode search on 2×2×2 k-points that tested its curvature and order once but not its ends, and was mostly followed by relaxations across that mode and our own Newton steps along it. r²SCAN and RPBE each moved the atoms again, without strain. Each method has its own lattice and elastic constants, and its cutoff's middle is 510 eV in PBEsol, 570 eV in r²SCAN and 510 eV in RPBE. Each relaxed cell was searched for lower electronic states of that symmetry. A strained one starts from the unstrained structure and magnetic order, so another form may come lower under strain. Dipoles come from the stress less the perfect supercell's, averaged over the defect's own symmetry.", "known_error": "This kind missed its check against measurements. The main methods missed five measured migration volumes, all small and four of them in metals, by 93% of their mean size on average, and one in its sign. PBEsol came within 15% on average of ten activation volumes of diffusion in Cu, Ag, Au and Al, but those are mostly the vacancy's formation. Five interstitials' anisotropies at rest in bcc metals came within 4% on average, though four were measured only as one range. No compound or saddle's anisotropy was checked. The k-mesh suits the barrier and the migration volume, in which its error mostly cancels, but is coarse for each state's own relaxation volume and dipole. ", "definitions": "Strain and stress are positive in tension. The conventional cell's a lies along x and its b in the plane of x and y, and tensors are listed as xx, yy, zz, yz, xz and xy. The elastic dipole is minus the formation energy's slope in the strain, with the atoms' chemical potentials fixed. The relaxation volume is that energy's slope in the pressure, where 1 Å³ is 6.24 meV/GPa. It's the crystal's change of volume at a fixed number of sites. An atom's listed neighbours are only its nearest, and may leave out bonds that are over about a tenth longer. The barrier is the saddle's energy over the lowest form's, which needn't lie beside it, and leaves out the defect's formation. The migration dipole is the saddle's less the mean over the lowest form's orientations, and a positive migration volume means that pressure raises the barrier. Under biaxial strain the crystal is a film on the named plane with a free face, and under uniaxial stress a bar along the named direction with free sides, both by linear elasticity.", "notes": ["In its lowest form the added O has taken a site of C, and the atom between the sites is the C that it ousted."], "host_crystal": {"space_group": "Fm-3m", "a_b_c_Å": {"PBEsol": [4.293, 4.293, 4.293], "r²SCAN": [4.328, 4.328, 4.328], "RPBE": [4.359, 4.359, 4.359]}, "volume_per_atom_Å3": {"PBEsol": 9.89, "r²SCAN": 10.13, "RPBE": 10.35}, "bulk_modulus_GPa": {"PBEsol": 268, "r²SCAN": 263, "RPBE": 239}, "elastic_constants_in_PBEsol_GPa": {"C11": 556, "C12": 124, "C44": 173}}, "lowest_form": {"structure_in_PBEsol": {"point_group_within_0.04_Å": "3m", "in_words": "One O has 3 Ti at 2.09 Å and 3 Ti at 2.33 Å, and lies 0.20 Å from a site of C, which in the perfect crystal has 6 neighbours at a mean 2.15 Å. One C lies between the sites, with 3 C at 1.54 Å, 1 Ti at 1.91 Å and 3 Ti at 2.18 Å. The host's other largest moves are Ti by 0.43 Å.", "nearest_atoms_Å": ["O -0.70 0.70 -0.70", "C 0.70 -0.70 0.70", "C 1.46 0.41 1.46", "C 1.46 -1.46 -0.41", "C -0.41 -1.46 1.46", "Ti 1.81 -1.81 1.81", "Ti -0.61 0.61 -2.79", "Ti -2.79 0.61 -0.61", "Ti -0.61 2.79 -0.61", "Ti -0.69 -1.63 -0.69", "Ti -0.69 0.69 1.63", "Ti 1.63 0.69 -0.69"]}, "Bader_charges_and_volumes_in_PBEsol": "O -1.31 e and 10.2 Å³; C -0.56 e and 6.3 Å³; the perfect host's C -1.66 e and 11.8 Å³; the perfect host's Ti +1.66 e and 8.0 Å³", "elastic_dipole_eV": {"PBEsol": [12.2, 12.2, 12.2, -6.3, 6.3, -6.3], "r²SCAN": [11.7, 11.7, 11.7, -6.7, 6.7, -6.7], "RPBE": [12.2, 12.2, 12.2, -6.0, 6.0, -6.0]}, "relaxation_volume_Å3": {"PBEsol": 7.3, "r²SCAN": 7.1, "RPBE": 8.2}}, "saddle": {"structure_in_PBEsol": {"point_group_within_0.04_Å": "3m", "in_words": "One O lies between the sites, with 1 C at 1.87 Å and 4 Ti at 1.91 to 2.02 Å.", "nearest_atoms_Å": ["O 0.00 0.00 0.00", "C -1.08 1.08 1.08", "Ti -1.03 -1.24 1.03", "Ti 1.24 1.03 1.03", "Ti -1.03 1.03 -1.24", "Ti 1.17 -1.17 -1.17"]}, "Bader_charges_and_volumes_in_PBEsol": "O -1.04 e and 7.1 Å³", "elastic_dipole_eV": {"PBEsol": [15.8, 15.8, 15.8, -2.0, 2.0, 2.0], "r²SCAN": [16.4, 16.4, 16.4, -2.0, 2.0, 2.0], "RPBE": [15.8, 15.8, 15.8, -1.8, 1.8, 1.8]}, "relaxation_volume_Å3": {"PBEsol": 9.5, "r²SCAN": 10.0, "RPBE": 10.6}}, "hop": {"largest_moves_between_its_ends": "O by (-0.9, 0.9, 0.0) Å", "barrier_eV": {"PBEsol": 4.32, "r²SCAN": 4.38, "RPBE": 4.22}, "migration_dipole_eV": {"PBEsol": [3.7, 3.7, 3.7, -2.0, 2.0, 2.0], "r²SCAN": [4.7, 4.7, 4.7, -2.0, 2.0, 2.0], "RPBE": [3.6, 3.6, 3.6, -1.8, 1.8, 1.8]}, "migration_volume_Å3": {"PBEsol": 2.2, "r²SCAN": 2.9, "RPBE": 2.4}, "slopes_of_the_barrier": {"meV_per_%_of_biaxial_strain": {"(0 0 1)": {"PBEsol": -57, "r²SCAN": -71, "RPBE": -54}}, "meV_per_%_of_strain_under_uniaxial_stress": {"[1 0 0]": {"PBEsol": -23, "r²SCAN": -29, "RPBE": -22}}}, "classical_rates_with_an_assumed_prefactor_of_1e13_per_s": {"at_400_°C": {"log10_of_hops_per_s": {"PBEsol": -19.4, "r²SCAN": -19.8, "RPBE": -18.6}, "factor_at_1_GPa_of_pressure": {"PBEsol": 0.79, "r²SCAN": 0.73, "RPBE": 0.77}, "range_of_the_methods_in_decades": 1.2}}}, "agreement_of_the_methods": "Each of the defect's volumes and slopes has 3 methods. Of the 5 that aren't close to zero, they agree on every sign, and their range is a median 23% of the largest size.", "series_in_PBEsol": {"hydrostatic_pressure": {"volume_change_%": [-1.5, 0.0, 1.5], "pressure_GPa": [4.15, 0.0, -3.89], "lowest_form": {"mean_distance_from_O_to_its_6_nearest_Ti_Å": [2.196, 2.209, 2.223]}, "saddle": {"mean_distance_from_O_to_its_1_nearest_C_Å": [1.863, 1.869, 1.88]}, "barrier_eV": [4.378, 4.321, 4.268]}, "biaxial_strain_on_(0 0 1)": {"strain_%": [-2.0, -1.0, 0.0, 1.0, 2.0], "stress_GPa": [-14.01, -6.61, 0.0, 5.89, 11.15], "volume_change_per_unit_strain": 1.55, "lowest_form": {"mean_distance_from_O_to_its_6_nearest_Ti_Å": [2.183, 2.196, 2.209, 2.225, 2.241]}, "saddle": {"mean_distance_from_O_to_its_1_nearest_C_Å": [1.852, 1.862, 1.869, 1.881, 1.89]}, "barrier_eV": [4.446, 4.38, 4.321, 4.264, 4.209]}, "uniaxial_stress_along_[1 0 0]": {"strain_%": [-1.0, 0.0, 1.0], "stress_GPa": [-5.38, 0.0, 4.83], "volume_change_per_unit_strain": 0.64, "lowest_form": {"mean_distance_from_O_to_its_6_nearest_Ti_Å": [2.204, 2.209, 2.216]}, "saddle": {"mean_distance_from_O_to_its_1_nearest_C_Å": [1.864, 1.869, 1.874]}, "barrier_eV": [4.344, 4.321, 4.298]}}, "run_times": ["PBEsol relaxation and search for lower states of the perfect supercell, in the DFT code (128 atoms): 90 s on 32 vCPUs (AMD EPYC).", "PBEsol relaxation and search for lower states, in the DFT code (129 atoms): 542 s on 32 vCPUs (AMD EPYC 9755).", "PBEsol relaxations and searches for lower states under strain of the perfect supercell, in the DFT code, 3 runs (128 atoms): 177 to 589 s each on 32 vCPUs (AMD EPYC).", "PBEsol relaxations and searches for lower states under strain, in the DFT code, 3 runs (129 atoms): 847 to 1,692 s each on 32 vCPUs (AMD EPYC 9755, Intel Xeon).", "PBEsol saddle search, in the DFT code (129 atoms): 551 s on 32 vCPUs (AMD EPYC 9755).", "PBEsol saddle search and search for lower states, in the DFT code (129 atoms): 966 s on 32 vCPUs (Intel Xeon).", "PBEsol saddle searches and searches for lower states under strain, in the DFT code, 3 runs (129 atoms): 877 to 2,867 s each on 32 vCPUs (AMD EPYC 9755, Intel Xeon).", "r²SCAN relaxation and search for lower states of the perfect supercell, in the DFT code (128 atoms): 119 s on 32 vCPUs (AMD EPYC).", "r²SCAN relaxation and search for lower states, in the DFT code (129 atoms): 769 s on 32 vCPUs (Intel Xeon).", "r²SCAN saddle search and search for lower states, in the DFT code (129 atoms): 3,050 s on 32 vCPUs (AMD EPYC).", "RPBE relaxation and search for lower states of the perfect supercell, in the DFT code (128 atoms): 77 s on 32 vCPUs (AMD EPYC).", "RPBE relaxation and search for lower states, in the DFT code (129 atoms): 392 s on 32 vCPUs (Intel Xeon).", "RPBE saddle search and search for lower states, in the DFT code (129 atoms): 615 s on 32 vCPUs (Intel Xeon)."]}